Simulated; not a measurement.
{"formula": "La2Ir4ZnSn3", "space_group": "P-4m2", "property": "relaxed structure and formation energy", "method": {"name": "r²SCAN", "program": "our DFT code", "known_error": "On alloys and other crystals with few anions or none in our tests, it missed measured formation enthalpies by 0.05 eV per atom and volumes by 1.5% on average. Its competing phases and elements may have used any of our builds. Put on one zero, their energies agreed within 0.13 meV per atom in nine of ten, but about one magnetic run in fifty ended in another state."}, "notes": ["A learned potential took the relaxation's first steps, and DFT finished it. No distortion of lower symmetry was looked for, except any that an order of spins or orbitals brings, so the crystal may be unstable against one.", "The values with spin–orbit coupling rest on a further run, with no atom moved. All the others leave it out. In our tests on six compounds, our DFT code and VASP differed by 0.01 eV per atom on average in the coupling's effect on the formation energy.", "The hull is built from a list of measured and predicted phases of these elements, in the same method. Most of those were relaxed by a learned potential and then loosely by DFT, which in a few left the potential's cell as it was.", "In our tests the cohesive energies of 22 transition metals missed by 0.4 eV per atom on average, and a compound carries its elements' errors in proportion.", "The states at the Fermi level are averaged over about 0.1 eV.", "A label such as Ir1 counts that element's sites, in the structure's order.", "Our list of phases has no other structure of this formula, so none was compared.", "r²SCAN puts grey tin, the reference for Sn, about 0.1 eV per atom too far below white tin, the metal (against the real difference in Mehl et al., arXiv:2010.07168). So a metal's formation energy can be about 0.1 eV too high for each Sn atom, as our fit to measured intermetallics also finds, with a wide scatter. That changes its energy above the hull only where elemental Sn is a competing phase."], "values": {"formation_energy_eV_per_atom": -0.634, "energy_above_hull_meV_per_atom": 30, "cohesive_energy_eV_per_atom": 5.39, "band_gap_eV": 0.0, "states_at_fermi_level_per_eV_per_atom": 0.64, "unenhanced_sommerfeld_coefficient_mJ_per_K2_per_mol_of_atoms": 1.51, "density_g_per_cm3": 11.49, "volume_Å3_per_atom": 21.21, "magnetic_order": "none", "formation_energy_with_spin_orbit_eV_per_atom": -0.619, "band_gap_with_spin_orbit_eV": 0.0, "states_at_fermi_level_with_spin_orbit_per_eV_per_atom": 0.65, "dimensions_of_bonding": 3, "is_polar": false, "nearest_neighbours_Å": {"Ir–Sn": 2.61, "Ir–Zn": 2.63, "La–Ir": 3.35}, "neighbours": {"La": "8 Ir (4 at 3.35 and 4 at 3.56 Å), 6 Sn (4 at 3.39 and 2 at 3.48 Å) and 2 Zn at 3.48 Å", "Ir1 and Ir2": "4 Sn at 2.63 Å, 4 Ir at 3.11 Å and 4 La at 3.56 Å", "Ir3": "3 Sn (1 at 2.61 and 2 at 2.63 Å), 2 Zn at 2.63 Å and 4 La at 3.35 Å", "Zn": "4 Ir at 2.63 Å, 4 Sn at 3.11 Å and 4 La at 3.48 Å [distorted cuboctahedron]", "Sn1": "4 Ir at 2.63 Å, 4 Zn at 3.11 Å and 4 La at 3.48 Å [distorted cuboctahedron]", "Sn2": "5 Ir (1 at 2.61 and 4 at 2.63 Å) and 4 La at 3.39 Å"}, "lowest_mixture_of_other_formulas": [{"formula": "LaIr2Sn2", "space_group": "P4/nmm", "share_of_atoms": 0.735, "formation_energy_eV_per_atom": -0.68, "structure_is_by_analogy": true}, {"formula": "LaIr2Zn3", "space_group": "P6/mmm", "share_of_atoms": 0.176, "formation_energy_eV_per_atom": -0.569, "structure_is_from": "Alexandria"}, {"formula": "La3Ir7Zn2", "space_group": "R-3m", "share_of_atoms": 0.071, "formation_energy_eV_per_atom": -0.682, "structure_is_from": "Alexandria"}, {"formula": "LaIrSn", "space_group": "P-62m", "share_of_atoms": 0.018, "formation_energy_eV_per_atom": -0.883, "structure_is_from": "the Materials Project"}], "energy_above_that_mixture_meV_per_atom": 30}, "structure": {"cell": {"a": 4.395, "c": 10.979}, "sites": [["La", "2g", 0, 0.5, 0.2548], ["Ir", "1a", 0, 0, 0], ["Ir", "1b", 0.5, 0.5, 0], ["Ir", "2g", 0, 0.5, 0.6314], ["Zn", "1c", 0.5, 0.5, 0.5], ["Sn", "1d", 0, 0, 0.5], ["Sn", "2g", 0, 0.5, 0.8692]], "relaxed_in": "r²SCAN", "before_relaxation": {"source": "a calculated one from the Alexandria database", "space_group": "P-4m2", "cell": {"a": 4.403, "c": 11.141}, "sites": [["La", "2g", 0, 0.5, 0.2553], ["Ir", "1a", 0, 0, 0], ["Ir", "1b", 0.5, 0.5, 0], ["Ir", "2g", 0, 0.5, 0.6332], ["Zn", "1c", 0.5, 0.5, 0.5], ["Sn", "1d", 0, 0, 0.5], ["Sn", "2g", 0, 0.5, 0.8689]]}}, "notes_on_the_results": {"notes": ["The formation energy is relative to double hcp La, fcc Ir, hcp Zn and grey Sn.", "No lower state came from starting with parallel or opposed spins."]}, "run_times": {"relaxation_and_ground_state": ["The learned potential PET-MAD, first guess at the structure, which DFT may not use (10 atoms): 13 s on 4 vCPUs (AMD EPYC).", "Our DFT code, r²SCAN single point, 10 runs: from 14 s (10 atoms, 144 k-points, light settings) to 62 s (20 atoms, 72 k-points, spin-polarised, light settings) on 4 vCPUs (AMD EPYC), summing to 5.3 min.", "Our DFT code, r²SCAN single point (20 atoms, 72 k-points, spin-polarised, light settings): 33 s on 16 vCPUs (AMD EPYC).", "Our DFT code, r²SCAN relaxation (10 atoms, 196 k-points, 5 steps): 13 s on 16 vCPUs (AMD EPYC).", "Our DFT code, r²SCAN single point with band energies (10 atoms, 200 k-points, bands at 121 k-points): 13 s on 16 vCPUs (AMD EPYC).", "Our DFT code, r²SCAN single point with density of states (10 atoms, 147 k-points, 1,176-point k-mesh for the density of states): 13 s on 16 vCPUs (AMD EPYC).", "Our DFT code, r²SCAN+SOC single point with density of states (10 atoms, 147 k-points, 1,176-point k-mesh for the density of states): 40 s on 16 vCPUs (AMD EPYC).", "Together these used 52 vCPU-minutes."]}}